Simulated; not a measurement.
{"formula": "La4Ti3O12", "space_group": "R-3", "property": "orbital make-up of the electronic states", "method": {"name": "r²SCAN, with Löwdin's projections of the states", "program": "our DFT code", "known_error": "In our tests on 61 crystals, our DFT code and VASP agreed within 0.05 eV on a centre and 1 point on a share nine times in ten, but another choice of orbitals often changes a share by 10 to 60% of itself, and typically moves a centre by 0.1 eV, or by 0.3 for an early metal's d and 0.7 for a metal's p."}, "notes": ["Our DFT code projects the states on free atoms' orbitals, made orthogonal by Löwdin's method, and our own script averages over energy, so counts and shares are approximate.", "A shell's centre is the mean energy of the middle 80% of its filled states, over all its element's atoms, and its marks are the means around their 10% and 90% points. Its count includes its share of the bonds, so a formally empty shell has one too.", "What a shell has below the lowest energy that is counted, as in the 2s bands of N, O and F, is left out, so its count can be short.", "Energies are from the valence-band top, and states are counted down to −12 eV. A shell may have gaps between its marks, so its centre is a mean and needn't be a level. Weight in a distant band can pull a mark far out, and the centre too.", "The shares of the highest filled and the lowest empty state are means over any states that are degenerate with them. Those within 0.3 eV can differ, since a flatter band nearby can outweigh that state.", "The rest of the states lies in shells that aren't named, such as most elements' outer s, or in no orbital, as between the atoms. Most metals' empty p shells aren't projected on, so their neighbours' counts and shares take in part of that weight.", "The d shell of La is wide enough to take in part of the neighbours' states, so its weight in the filled states can be too high.", "The f shell of La is empty in the free atom, so its count is mixed in from other states, and its weight in the filled states depends much on the projection.", "r²SCAN puts the empty f levels of La too low, so their share of the lowest empty states can be too high.", "The remaining notes are on the crystal's structure and ground state.", "In a wide-gap oxide of Ti, V, Nb, Ta, Mo or W, the gap in r²SCAN is typically 0 to 15% below the measured edge of absorption, by our tests."], "values": {"filled_shells": {"La 5d": {"electrons_per_atom": 1.1, "centre_eV": -2.47, "lower_mark_eV": -3.7, "upper_mark_eV": -0.8}, "La 4f": {"electrons_per_atom": 0.2, "centre_eV": -1.53, "lower_mark_eV": -3.2, "upper_mark_eV": -0.4}, "Ti 3d": {"electrons_per_atom": 1.9, "centre_eV": -2.85, "lower_mark_eV": -3.9, "upper_mark_eV": -1.2}, "O 2p": {"electrons_per_atom": 4.8, "centre_eV": -1.89, "lower_mark_eV": -3.6, "upper_mark_eV": -0.4}}, "shares_within_0.3_eV_of_the_valence_band_top_percent": {"O 2p": 93, "La 5d": 2, "Ti 3d": 2, "La 4f": 1, "the rest": 3}, "shares_within_0.3_eV_of_the_conduction_band_bottom_percent": {"Ti 3d": 79, "O 2p": 12, "La 4f": 4, "La 5d": 4, "the rest": 2}, "shares_of_the_highest_filled_state_percent": {"O 2p": 94, "Ti 3d": 4, "the rest": 2}, "shares_of_the_lowest_empty_state_percent": {"Ti 3d": 76, "O 2p": 10, "La 5d": 10, "La 4f": 2, "the rest": 1}}, "structure": {"cell": {"a": 5.562, "c": 26.213}, "sites": [["La", "6c", 0, 0, 0.134], ["La", "6c", 0, 0, 0.2877], ["Ti", "3a", 0, 0, 0], ["Ti", "6c", 0, 0, 0.4245], ["O", "18f", -0.0011, 0.4408, 0.2921], ["O", "18f", 0.0056, 0.5697, 0.8778]], "relaxed_in": "r²SCAN", "starting_structure": "a measured one from the Crystallography Open Database"}, "ground_state": {"method": "r²SCAN", "program": "our DFT code", "energy_above_hull_meV_per_atom": 9, "magnetic_order": "none"}, "run_times": {"this_property": ["Our DFT code, r²SCAN single point with density of states (19 atoms, 6×6×6 k-mesh, 12×12×12 k-mesh for the density of states): 52 s on 16 vCPUs (AMD EPYC)."]}}